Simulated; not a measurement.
{"formula": "AgMoO2(AsO4)", "space_group": "P2_12_12_1", "property": "orbital make-up of the electronic states", "method": {"name": "r²SCAN, with Löwdin's projections of the states", "program": "our DFT code", "known_error": "In our tests on 61 crystals, our DFT code and VASP agreed within 0.05 eV on a centre and 1 point on a share nine times in ten, but another choice of orbitals often changes a share by 10 to 60% of itself, and typically moves a centre by 0.1 eV, or by 0.3 for an early metal's d and 0.7 for a metal's p."}, "notes": ["Our DFT code projects the states on free atoms' orbitals, made orthogonal by Löwdin's method, and our own script averages over energy, so counts and shares are approximate.", "A shell's centre is the mean energy of the middle 80% of its filled states, over all its element's atoms, and its marks are the means around their 10% and 90% points. Its count includes its share of the bonds, so a formally empty shell has one too.", "What a shell has below the lowest energy that is counted, as in the 2s bands of N, O and F, is left out, so its count can be short.", "Energies are from the valence-band top, and states are counted down to −12 eV, or −17 for As 4s. A shell may have gaps between its marks, so its centre is a mean and needn't be a level. Weight in a distant band can pull a mark far out, and the centre too.", "The shares of the highest filled and the lowest empty state are means over any states that are degenerate with them. Those within 0.3 eV can differ, since a flatter band nearby can outweigh that state.", "The rest of the states lies in shells that aren't named, such as most elements' outer s, or in no orbital, as between the atoms. Most metals' empty p shells aren't projected on, so their neighbours' counts and shares take in part of that weight.", "The remaining notes are on the crystal's structure and ground state.", "r²SCAN puts Cu's and Ag's filled d levels too high, so such a compound's gap is typically 0.8 to 1.5 eV too narrow, and can close."], "values": {"filled_shells": {"Ag 4d": {"electrons_per_atom": 9.9, "centre_eV": -0.89, "lower_mark_eV": -2.7, "upper_mark_eV": -0.1}, "Mo 4d": {"electrons_per_atom": 3.4, "centre_eV": -4.71, "lower_mark_eV": -6.5, "upper_mark_eV": -2.2}, "As 4s": {"electrons_per_atom": 0.5, "centre_eV": -9.24, "lower_mark_eV": -9.6, "upper_mark_eV": -6.9}, "As 4p": {"electrons_per_atom": 1.1, "centre_eV": -5.4, "lower_mark_eV": -6.5, "upper_mark_eV": -2.8}, "O 2p": {"electrons_per_atom": 4.8, "centre_eV": -3.12, "lower_mark_eV": -6.2, "upper_mark_eV": -1.0}}, "shares_within_0.3_eV_of_the_valence_band_top_percent": {"Ag 4d": 64, "O 2p": 30, "Mo 4d": 3, "the rest": 3}, "shares_within_0.3_eV_of_the_conduction_band_bottom_percent": {"Mo 4d": 57, "O 2p": 26, "As 4s": 4, "As 4p": 1, "Ag 4d": 1, "the rest": 11}, "shares_of_the_highest_filled_state_percent": {"Ag 4d": 65, "O 2p": 30, "Mo 4d": 1, "the rest": 3}, "shares_of_the_lowest_empty_state_percent": {"Mo 4d": 55, "O 2p": 23, "As 4s": 6, "Ag 4d": 1, "the rest": 15}}, "structure": {"cell": {"a": 6.547, "b": 7.494, "c": 10.044}, "sites": [["Ag", "4a", 0.0154, 0.1459, 0.5059], ["Mo", "4a", 0.2376, 0.7036, 0.3191], ["As", "4a", 0.2444, 0.7084, 0.6606], ["O", "4a", 0.0374, 0.8436, 0.6665], ["O", "4a", 0.0541, 0.1482, 0.1681], ["O", "4a", 0.2294, 0.9114, 0.3887], ["O", "4a", 0.2484, 0.4107, 0.02], ["O", "4a", 0.2405, 0.7483, 0.1491], ["O", "4a", 0.2487, 0.5827, 0.7985]], "relaxed_in": "r²SCAN", "starting_structure": "a calculated one from the Materials Project"}, "ground_state": {"method": "r²SCAN", "program": "our DFT code", "energy_above_hull_meV_per_atom": 0, "magnetic_order": "none"}, "run_times": {"this_property": ["Our DFT code, r²SCAN single point with density of states (36 atoms, 48 k-points, 432-point k-mesh for the density of states): 2.1 min on 16 vCPUs (AMD EPYC)."]}}